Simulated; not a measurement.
{"formula": "Mg3CdTe4", "space_group": "P-43m", "property": "point defect", "of": {"defect": "Cd on Te's site"}, "method": {"name": "DD-RSH-CAM supercell at one k-point, with the atoms relaxed from where r²SCAN+rVV10 left them after a search in PBEsol, and corrected for its size, with r²SCAN+rVV10's changes of energy in a larger supercell of 96 atoms", "program": "VASP 6.6.1, with our DFT code for the band gap and the permittivities, and pydefect 0.10.1 for the correction", "known_error": "This sort of defect wasn't checked systematically, but donors' levels deeper than 0.1 eV were 0.4 eV from measured ones on average, and anion vacancies' 0.2 eV; those tests had no larger supercell and no relaxation in the hybrid."}, "notes": ["Charges from +4 to −4 were calculated, in a supercell of 48 atoms whose images lie 11.2 Å apart. There, at one mean-value k-point, away from Γ, VASP relaxed 42 defect structures with PBEsol, and then, with r²SCAN+rVV10, the best at each charge that the defect held. A relaxation stops, often at its first step in the second functional, once it is predicted to gain under 4 meV more in the first or 8 meV in the second, and that gain is counted. One that runs out of steps may have up to 50 meV left. The size correction (after Kumagai and Oba) uses a static permittivity of 7.9.", "The remaining notes are on the crystal's structure and ground state.", "The gap in r²SCAN+rVV10 is typically 20 to 30% too narrow, by our tests.", "With spin–orbit coupling a gap in r²SCAN+rVV10 is usually too narrow, so it needn't be nearer the real one than the gap without."], "caution": "Some of these results are doubtful; see the notes after them.", "structure": {"cell": {"a": 6.458}, "sites": [["Mg", "3c", 0, 0.5, 0.5], ["Cd", "1a", 0, 0, 0], ["Te", "4e", 0.253, 0.253, 0.253]], "relaxed_in": "r²SCAN+rVV10", "starting_structure": "an ordered model of a disordered alloy, made by putting other elements into a structure from the Materials Project or the Crystallography Open Database and relaxing it with the learned potential PET-OMat"}, "values": {"host_band_gap_eV": 3.34, "stable_charges": [4, 2, 1, 0, -1], "further_charges_may_be_stable": true, "transition_levels": [{"charges": "+4/+2", "above_valence_band_eV": 0.36, "below_conduction_band_eV": 2.98}, {"charges": "+2/+1", "above_valence_band_eV": 1.93, "below_conduction_band_eV": 1.41}, {"charges": "+1/0", "above_valence_band_eV": 2.01, "below_conduction_band_eV": 1.33}, {"charges": "0/-1", "above_valence_band_eV": 2.73, "below_conduction_band_eV": 0.61}], "capture_of_a_carrier": {"charge_before": 1, "captures": "hole", "zero_phonon_line_eV": 1.93, "relaxation_energy_eV": 0.75, "mean_phonon_energy_meV": null, "huang_rhys_factor": null, "classical_barrier_to_nonradiative_capture_eV": null, "emission_peak_if_radiative_eV": 1.18, "emission_width_at_300_K_eV": 0.47}}, "ground_state": {"method": "r²SCAN+rVV10", "program": "our DFT code", "energy_above_hull_meV_per_atom": 2, "magnetic_order": "none"}, "notes_on_the_results": {"notes": ["VASP then relaxed the perfect cell and nine of the defect's structures in DD-RSH-CAM, on the same lattice but without dispersion forces. The perfect cell's atoms moved by up to 0.02 Å, which gained 0.01 eV, and the defect's structures were given the same moves beforehand. The valence-band top is the perfect cell's highest level, moved by r²SCAN's step from its k-point to the true top. The gap of 3.34 eV is DD-RSH-CAM's by our DFT code on r²SCAN's structure, less the 0.04 eV by which relaxing narrowed it at the cell's k-point. These values leave out spin–orbit coupling, which narrows the ground state's gap by 0.26 eV. DD-RSH-CAM's share of exact exchange falls from 100% at short range to 18% at long range, which is the inverse of the crystal's electronic permittivity, and is half way between at 0.4 Å.", "With r²SCAN+rVV10, VASP also relaxed the states that are stable or nearly so in a larger supercell, of 96 atoms whose images lie 15.8 Å apart, and corrected them likewise. That changed their energies by −0.15 eV at +4, −0.10 eV at +3, −0.04 eV at +2, −0.03 eV at +1, +0.06 eV at 0 and −0.02 eV at −1. DD-RSH-CAM wasn't run in that cell, and its energies at those charges are given the same changes.", "As the Fermi level rises through the gap, the defect's charge goes from +4 to +2, then +1, then 0, then −1. (+4/+2) lies 0.36 eV above the valence-band top and 2.98 eV below the conduction-band bottom. It takes more than one electron at once, but there the charge +3 lies 0.02 eV higher, so near that a negative U isn't shown. (+2/+1) lies 1.93 eV above the valence-band top and 1.41 eV below the conduction-band bottom. (+1/0) lies 2.01 eV above the valence-band top and 1.33 eV below the conduction-band bottom. (0/−1) lies 2.73 eV above the valence-band top and 0.61 eV below the conduction-band bottom.", "Counting from the valence-band top, the study from r²SCAN+rVV10's energies, in HSE06's gap of 2.8 eV, has (+2/+1) at 1.44 eV; (+1/0) at 1.49 eV; (0/−1) at 2.34 eV. That puts (+2/+1) 1.32 eV, (+1/0) 1.27 eV and (0/−1) 0.42 eV below HSE06's conduction-band bottom.", "At a charge of −1, with one unpaired electron and 59% of the atoms' spin on one Cd and two Mg, it has 3 Mg at 2.75 to 3.04 Å and 1 Cd at 2.85 Å, where Te had 3 Mg at 2.78 Å and 1 Cd at 2.85 Å, and lies 0.5 Å off the site, and one Cd atom has moved 1.3 Å off its site. At a charge of 0, it has 1 Cd at 2.79 Å and 3 Mg at 2.85 to 3.02 Å, where Te had 3 Mg at 2.78 Å and 1 Cd at 2.85 Å, and lies 0.3 Å off the site, and one Cd atom has moved 1.3 Å off its site. At a charge of +1, with one unpaired electron and 56% of the atoms' spin on two Cd and one Te, it has 1 Cd at 2.88 Å and 3 Mg at 3.02 to 3.36 Å, where Te had 3 Mg at 2.78 Å and 1 Cd at 2.85 Å, and lies 0.3 Å off the site. At a charge of +2, it has 3 Mg at 3.07 Å and 3 Te at 3.25 Å, where Te had 3 Mg at 2.78 Å and 1 Cd at 2.85 Å (of which 1 Cd is now 5.25 Å away), and lies 1.7 Å off the site. At a charge of +4, it has 3 Te at 2.75 Å and 3 Mg at 3.29 to 3.32 Å, where Te had 3 Mg at 2.78 Å and 1 Cd at 2.85 Å (of which 3 Mg are now 3.93 to 4.00 Å away and 1 Cd is now 6.49 Å away), and lies 3.0 Å off the site, and 3 Mg atoms have moved 0.8 to 0.9 Å away from the defect's site.", "At a charge of −2 it can rearrange, but the best such structure that was found misses being stable by 0.18 eV where it comes nearest: it has 3 Mg at 2.64 to 2.81 Å and 1 Cd at 2.77 Å, where Te had 3 Mg at 2.78 Å and 1 Cd at 2.85 Å, and lies 0.7 Å off the site, and one Cd atom has moved 1.1 Å off its site.", "The defect's own relaxation in DD-RSH-CAM gained 0.02 eV at +4, 0.03 eV at +3, 0.02 eV at +2, 0.03 eV at +1, 0.03 eV at 0, 0.03 eV at −1, 0.02 eV at −2, 0.03 eV at −3 and 0.04 eV at −4.", "At a charge of +1 the defect can capture a hole from the valence-band top, which frees 1.93 eV. The atoms then rearrange, by 22.6 amu^½ Å in mass-weighted distance, and give 0.75 eV to phonons, so the emission peaks at 1.18 eV. Of that relaxation, 0.15 eV is the correction for the cell's size, mostly for the ions' polarisation beyond it. The motion and its forces are only those within the cell. An atom moves by 1.5 Å or more, so that distance is too long if a like site lies nearer. By the forces that set off that motion, the phonons' mean energy is 16 meV, and so the Huang–Rhys factor is 46. That makes the band 0.26 eV wide at half its height in the cold, and 0.47 eV at 300 K. The two states' parabolas cross 0.46 eV up, which is the classical barrier to capture without light. Any error in DD-RSH-CAM's gap passes into these energies. One pair of parabolas doesn't describe so long a move, so the phonons' energy, the Huang–Rhys factor and the barrier can't be trusted. This hybrid's light wasn't checked against measurement.", "At a charge of +4 it has moved so far that it is really an interstitial beside a vacancy. Only the nearest neighbours are listed, so longer bonds may be left out.", "The charge +1 is stable by only 0.04 eV, which is within this method's error, so it may not be stable at all."]}, "run_times": {"this_property": ["Our DFT code, r²SCAN DFPT permittivity and Born charges with their ground state (8 atoms, 54 k-points, further k-points of its own for the field's response): 31 s on 4 vCPUs (AMD EPYC).", "Our DFT code, RPA@r²SCAN dielectric matrix at one q-point with its ground state (8 atoms, 4 k-points, 1,124 empty bands, 150 eV screening cutoff): 26 s on 16 vCPUs (Intel Xeon).", "Our DFT code, DD-RSH-CAM single point (8 atoms, 32 k-points): 12 s on 16 vCPUs (AMD EPYC).", "Our DFT code, r²SCAN single point, 2 runs (8 atoms): 12 s (32 k-points) and 12 s (128 k-points) on 4 vCPUs (Intel Xeon).", "Our DFT code, r²SCAN single point with band energies, 3 runs (8 atoms): from 7 s (5×5×5 k-mesh, bands at 4 k-points) to 13 s (32 k-points, bands at 19 k-points) on 4 vCPUs (Intel Xeon), summing to 28 s.", "Our DFT code, HSE06 single point (8 atoms, 32 k-points): 16 s on 16 vCPUs (AMD EPYC).", "Our DFT code, r²SCAN DFPT Γ-point phonons, permittivity and Born charges with their ground state (8 atoms, 54 k-points, further k-points of its own for the field's response): 99 s on 4 vCPUs (Intel Xeon 6975P-C).", "pydefect, finite-size charge corrections, 58 runs: 2 to 4 s each on 4 vCPUs, summing to 2.6 min.", "Its runs, timed or not, include those on the perfect crystal, and the semilocal search for the defect's structures."]}}